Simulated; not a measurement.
{"formula": "C7H19Cl2IrOP2", "space_group": "Pc", "property": "Mössbauer parameters", "of": {"nucleus": "193Ir"}, "method": {"name": "r²SCAN+rVV10", "program": "dft", "known_error": "These runs use's own PAW data, which differ from the ground state's."}, "notes": ["Spin–orbit coupling is left out, which can move the gradients at and beside Ir. In our tests it moved some heavy elements' by next to nothing, and Bi's in Bi₂Se₃ by over half.", "The remaining notes are on the crystal's structure and ground state.", "In a crystal of molecules, the gap in r²SCAN+rVV10 was typically 35 to 45% narrower than by G₀W₀ in our tests.", "With spin–orbit coupling a gap in r²SCAN+rVV10 is usually too narrow, so it needn't be nearer the real one than the gap without."], "values": {"sites": {"Ir": {"isomer_shift_mm_per_s": 0.59, "quadrupole_splitting_mm_per_s": -4.07, "Vzz_1e21_V_per_m2": -25.8, "asymmetry": 0.35, "Vzz_axis": "towards a neighbouring P"}}}, "structure": {"cell": {"a": 6.32, "b": 13.045, "c": 9.788, "beta": 120.28}, "sites": [["Ir", "2a", -0.0013, 0.2441, -0.0003], ["H", "2a", 0.0285, 0.3491, 0.575], ["H", "2a", 0.0453, 0.0522, 0.7434], ["H", "2a", 0.0452, 0.4762, 0.2561], ["H", "2a", 0.0429, 0.4924, 0.4354], ["H", "2a", 0.1737, 0.1717, 0.9729], ["H", "2a", 0.2516, 0.0107, 0.6806], ["H", "2a", 0.2336, 0.1005, 0.4703], ["H", "2a", 0.2547, 0.2782, 0.7418], ["H", "2a", 0.2014, 0.2327, 0.4211], ["H", "2a", 0.2984, 0.4622, 0.9222], ["H", "2a", 0.4193, 0.1573, 0.403], ["H", "2a", 0.527, 0.3145, 0.6084], ["H", "2a", 0.5631, 0.4289, 0.7164], ["H", "2a", 0.5728, 0.1116, 0.068], ["H", "2a", 0.6281, 0.4297, 0.5589], ["H", "2a", 0.6929, 0.1989, 0.2275], ["H", "2a", 0.7281, 0.0627, 0.2651], ["H", "2a", 0.9343, 0.0264, 0.5395], ["H", "2a", 0.9589, 0.2249, 0.6173], ["C", "2a", 0.0597, 0.2957, 0.6695], ["C", "2a", 0.0659, 0.0032, 0.6603], ["C", "2a", 0.1006, 0.4733, 0.8576], ["C", "2a", 0.237, 0.157, 0.3895], ["C", "2a", 0.2611, 0.3156, 0.149], ["C", "2a", 0.6346, 0.3842, 0.6544], ["C", "2a", 0.7224, 0.1248, 0.1885], ["P", "2a", 0.007, 0.1289, 0.1867], ["P", "2a", 0.9497, 0.3507, 0.792], ["O", "2a", 0.4261, 0.3595, 0.2468], ["Cl", "2a", 0.6668, 0.1404, 0.8042], ["Cl", "2a", 0.6989, 0.3557, 0.0248]], "relaxed_in": "r²SCAN+rVV10", "starting_structure": "a measured one from the Crystallography Open Database"}, "ground_state": {"method": "r²SCAN+rVV10", "program": "dft", "energy_above_hull_meV_per_atom": 44, "magnetic_order": "none"}, "notes_on_the_results": {"notes": ["The parameters are for atoms at rest. Velocities are for the γ ray of 73 keV. The splitting has the sign of eQVzz, for the ground level's tabulated quadrupole moment Q of +751 mb (Stone, IAEA, INDC(NDS)-0833, 2021).", "By Löwdin's projections in the DFT code, Ir's d orbitals hold 7.73 electrons, and dxy + dx²−y² − (dxz + dyz)/2 − dz² is −0.15, with z along the axis of Vzz. These counts move charge from anions to cations, so they compare only between sites with like neighbours, and to about 0.03 electron. A positive imbalance makes Vzz more positive, but uneven p orbitals, which aren't counted, often outweigh it.", "The isomer shift is against Ir metal, from the density at the nucleus by a straight line that is fitted to the measured shifts of 7 sites. So few sites make the known error itself unsure, and five of them are complex ions, which we calculated in salts of our own choice."]}, "run_times": {"this_property": ["r²SCAN+rVV10 single point with electric field gradients (64 atoms, 60 k-points): 93 s on 4 vCPUs (Intel Xeon).", "r²SCAN+rVV10 single point (64 atoms, 60 k-points): 52 s on 16 vCPUs (Intel Xeon).", "Together these used 20 vCPU-minutes."]}}